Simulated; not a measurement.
{"molecule": "Mo(C4H6)(CO)3", "what": "How (butadiene)tricarbonylmolybdenum ionises, takes up an electron and breaks into ions, in the gas", "formula": "C7H6MoO3", "ligands": {"C4H6": "butadiene", "CO": "carbonyl"}, "about": "Each species is calculated as one molecule in vacuum, in its lowest form found. Molecules are chosen to fill series, and some have never been made.", "series": ["The ions of M(C4H6)(CO)3, in the gas", "The ions of Mo(CO)3L (L neutral), in the gas", "The ions of Mo(C4H6)(CO)ₙ, in the gas", "Ions by the loss of C4H6 from M(C4H6)(CO)3, in the gas", "Ions by the loss of L from Mo(CO)3L (L neutral), in the gas", "Ions by the loss of C4H6 from Mo(C4H6)(CO)ₙ, in the gas", "Ions by the loss of CO from M(C4H6)(CO)3, in the gas", "Ions by the loss of CO from Mo(CO)3L (L neutral), in the gas", "Ions by the loss of CO from Mo(C4H6)(CO)ₙ, in the gas"], "method": {"program": "PySCF 2.15.1, with density fitting. Our own code converges most of its orbitals, by direct minimisation, moves the atoms, and does some of its sums in a faster order.", "structures": "Relaxed in ωB97X-D3(BJ) and def2-TZVP (def2-SVP on C and H past 12 atoms), with core potentials beyond Kr, and with diffuse s and p functions for an anion. Differences of its forces gave the harmonic vibrations. Hirshfeld's charges and spins rest on spherical, spin-restricted Hartree–Fock atoms in their ground configurations, with fractional fillings.", "search": "A neutral's shapes, conformers and spins were searched with the learned potential OrbMol-v2, and then with DFT. Each ion was relaxed in its likely spins, first in def2-SVP, from the neutral's structure, from forms that the potential proposed and, with up to 8 atoms, from stretched and bent ones. It's the lowest form that any start reached, even if its bonds changed. Other isomers weren't searched for, and may lie lower.", "energies": "Differences of single points on those structures, with all electrons and scalar relativity (X2C), in x2c-TZVPPall with diffuse s, p and d functions (on H, x2c-TZVPall with a diffuse s). Each electronic state is the lowest found in ωB97X-D3(BJ), and the other methods start from it. Open shells are unrestricted, and so is a singlet where that was found to lower it. The main method is ωB97M-V, whose VV10 term is added after convergence, and B2GP-PLYP is a double hybrid. Each species has the spin that is lowest in ωB97M-V, unless all three other functionals put another lower. PBE0, and r²SCAN more so, tend to spread a hole or an extra electron too widely, which makes such ions too stable. An anion counts only if it holds its electron, in ωB97M-V and at its own structure, since the energy of one that doesn't depends on the basis.", "shared_terms": "Every method's value includes the same spin–orbit shift, from two-component X2C with Boettger's screening, in a split-valence basis, with 30% exact and 70% non-collinear Slater exchange, whose spin part is scaled where a transition metal's spin would otherwise change. In tests that scaling itself lowered a state by up to 0.14 eV (2% of an ionisation energy), and which states had it isn't recorded. The shift can also miss much of a degenerate level's lowering, which matters most in small radicals of heavy metals. Adiabatic values and thresholds are for 0 K, with the same unscaled zero-point energies. Vertical ones have none. An affinity is positive where the anion lies below the neutral.", "neutrals_whose_search_was_refined_in_PBE0-D3(BJ)_in_dft": ["Mo(C4H6)(CO)3", "Mo(CO)3", "1,3-C4H6", "CO"]}, "checks_against_measurements": ["On 24 measured vertical ionisation energies of transition metals' compounds (d⁰ and d¹⁰ halides and oxides, metallocenes and two carbonyls), ωB97M-V is off by a mean of 0.22 eV (2.3%), which passes the limit of 5% that was set beforehand, as do its trends. It had no case like this one, so this counts as unchecked.", "On 23 measured adiabatic ionisation energies of transition metals' compounds (small oxides, carbonyls, Cp compounds and three monofluorides), ωB97M-V is off by a mean of 0.22 eV (2.9%), which passes the limit of 5% that was set beforehand, as do its trends. It had no case like this one, so this counts as unchecked.", "On 36 measured adiabatic electron affinities of transition metals' compounds (mostly oxides and carbonyls, with only two halides), ωB97M-V is off by a mean of 0.20 eV (9.8%), which passes the limit of 12% that was set beforehand, as do its trends. It had no case like this one, so this counts as unchecked.", "On 14 measured vertical detachment energies (two thirds of them of metal halides' closed-shell anions), ωB97M-V is off by a mean of 0.13 eV (2.7%), but that is too few to judge. It gave no value for 1 more. Its mean signed error is -2.0%, and its largest is 0.22 eV. Its differences between related molecules are 17% off, and 5 of the 5 that are clearly not zero have the right sign. The other methods' mean errors are PBE0-D3(BJ) 11.1% on 14, r²SCAN-D4 15.0% on 14, B2GP-PLYP-D3(BJ) 5.4% on 14, CCSD(T) 1.2% on 14.", "On 16 measured thresholds of dissociative ionisation (of halomethanes, three hydrides and three carbonyls), ωB97M-V is off by a mean of 0.25 eV (2.1%), which passes the limit of 3% that was set beforehand, as do its trends. It had no case like this one, so this counts as unchecked.", "Vertical affinities and the other thresholds have no check of their own."], "check_of_the_search": "120 of these molecules, of up to 25 atoms, were drawn at random and calculated again from other starts, with twice the search. Of 63 main-group ones, 59 kept their ionisation energies and adiabatic affinity within 0.05 eV (about 0.5% of an ionisation energy), and in 1 a value changed by over 0.2 eV or only one search found the ion. Of 57 with a transition metal, 54 kept their ionisation energies and adiabatic affinity within 0.05 eV (about 0.5% of an ionisation energy), and in none a value changed by over 0.2 eV or only one search found the ion.", "check_in_a_second_code": "Psi4 1.11 repeated ωB97M-V's single points for 56 small molecules drawn at random, from its own first guess and with no search for the electronic state. Of 99 adiabatic ionisation energies and affinities, 88 agree within 0.02 eV (about 0.2% of an ionisation energy, or 1% of an affinity), and 9 differ by over 0.1 eV. In 8 of those Psi4's total energies are the higher, as they would be if it stopped in a higher state. The median difference is 0.3 meV. ", "doubts": ["Some of these results are doubtful; see the notes after them."], "ionisation": {"vertical_ionisation_energy": {"eV": {"ωB97M-V": 7.54, "PBE0-D3(BJ)": 7.74, "r²SCAN-D4": 7.81, "B2GP-PLYP-D3(BJ)": 7.87}, "agreement": "They agree on its sign, and span 0.33 eV (4% of ωB97M-V's).", "of_which_eV": {"spin–orbit": 0.0}}, "adiabatic_ionisation_energy": {"eV": {"ωB97M-V": 7.18, "PBE0-D3(BJ)": 7.47, "r²SCAN-D4": 7.58, "B2GP-PLYP-D3(BJ)": 7.62}, "agreement": "They agree on its sign, and span 0.44 eV (6% of ωB97M-V's).", "of_which_eV": {"zero-point": -0.02, "spin–orbit": 0.0}}, "the_ion's_relaxation_from_the_neutral's_structure_in_ωB97M-V_eV": -0.34, "the_orbital_that_is_emptied_in_ωB97M-V": {"percent_on": {"Mo 4d": 65, "O 2p": 16, "C 2p": 15}, "rms_radius_Å": 1.8, "without_that_electron_it_is_a": "doublet"}}, "attachment": {"vertical_electron_affinity": {"eV": {"ωB97M-V": 1.27, "PBE0-D3(BJ)": 1.38, "r²SCAN-D4": 1.41, "B2GP-PLYP-D3(BJ)": 1.34}, "agreement": "They agree on its sign, and span 0.14 eV (11% of ωB97M-V's).", "of_which_eV": {"spin–orbit": 0.0}}, "adiabatic_electron_affinity": {"eV": {"ωB97M-V": 1.59, "PBE0-D3(BJ)": 1.72, "r²SCAN-D4": 1.79, "B2GP-PLYP-D3(BJ)": 1.7}, "agreement": "They agree on its sign, and span 0.20 eV (13% of ωB97M-V's).", "of_which_eV": {"zero-point": 0.05, "spin–orbit": 0.0}}, "anion's_vertical_detachment_energy": {"eV": {"ωB97M-V": 1.9, "PBE0-D3(BJ)": 1.98, "r²SCAN-D4": 2.0, "B2GP-PLYP-D3(BJ)": 1.95}, "agreement": "They agree on its sign, and span 0.10 eV (5% of ωB97M-V's).", "of_which_eV": {"spin–orbit": 0.0}}, "the_ion's_relaxation_from_the_neutral's_structure_in_ωB97M-V_eV": -0.27, "the_extra_electron's_orbital_in_the_relaxed_anion_in_ωB97M-V": {"percent_on": {"C 2p": 53, "Mo 4d": 24, "O 2p": 12, "beyond the free atoms' filled and partly filled shells": 5}, "rms_radius_Å": 2.2, "without_that_electron_it_is_a": "singlet"}}, "breaking": {"a_threshold_is": "The least energy that an electron has to bring, for two parts at rest in their lowest forms. An ion can appear later than that, since no barrier or rate of breaking is calculated, and attachment happens only at the molecule's resonances, which aren't calculated either. A negative threshold means that the step gives out energy. To break a bond into neutrals or an ion pair, an electron usually has to excite the molecule first, which can take several eV more than the energy given. Only the breaks that are listed were calculated, and another, such as one within a ligand or the loss of H2 or HX, may need less.", "breaks": [{"parts": [{"species": "Mo(CO)3", "name": "tricarbonylmolybdenum", "spins": {"Mo(CO)3": "singlet", "Mo(CO)3⁺": "doublet", "Mo(CO)3⁻": "doublet"}, "in_ωB97M-V_eV": {"adiabatic ionisation energy": 7.71, "adiabatic electron affinity": 1.08}}, {"species": "1,3-C4H6", "name": "1,3-butadiene", "spins": {"1,3-C4H6": "singlet", "1,3-C4H6⁺": "doublet"}, "in_ωB97M-V_eV": {"adiabatic ionisation energy": 8.76}, "notes": ["No form of 1,3-C4H6⁻ was found that holds its electron and lies less than 1 eV above 1,3-C4H6, in ωB97X-D3(BJ) and without zero-point energy."]}], "thresholds": [{"bond dissociation energy at 0 K": "Mo(C4H6)(CO)3 → Mo(CO)3 + 1,3-C4H6", "eV": {"ωB97M-V": 2.33, "PBE0-D3(BJ)": 2.33, "r²SCAN-D4": 2.33, "B2GP-PLYP-D3(BJ)": 2.46}, "agreement": "They agree on its sign, and span 0.13 eV (6% of ωB97M-V's).", "of_which_eV": {"zero-point": -0.06, "spin–orbit": 0.0}}, {"dissociative ionisation": "e⁻ + Mo(C4H6)(CO)3 → Mo(CO)3⁺ + 1,3-C4H6 + 2 e⁻", "eV": {"ωB97M-V": 10.05, "PBE0-D3(BJ)": 10.4, "r²SCAN-D4": 10.54, "B2GP-PLYP-D3(BJ)": 10.71}, "agreement": "They agree on its sign, and span 0.66 eV (7% of ωB97M-V's).", "of_which_eV": {"zero-point": -0.08, "spin–orbit": 0.0}, "dissociation_energy_of_Mo(C4H6)(CO)3⁺_into_these_in_ωB97M-V_eV": 2.86}, {"dissociative ionisation": "e⁻ + Mo(C4H6)(CO)3 → Mo(CO)3 + 1,3-C4H6⁺ + 2 e⁻", "eV": {"ωB97M-V": 11.09, "PBE0-D3(BJ)": 11.01, "r²SCAN-D4": 10.95, "B2GP-PLYP-D3(BJ)": 11.26}, "agreement": "They agree on its sign, and span 0.31 eV (3% of ωB97M-V's).", "of_which_eV": {"zero-point": -0.08, "spin–orbit": 0.0}, "dissociation_energy_of_Mo(C4H6)(CO)3⁺_into_these_in_ωB97M-V_eV": 3.91}, {"dissociative attachment": "e⁻ + Mo(C4H6)(CO)3 → Mo(CO)3⁻ + 1,3-C4H6", "eV": {"ωB97M-V": 1.26, "PBE0-D3(BJ)": 1.05, "r²SCAN-D4": 0.98, "B2GP-PLYP-D3(BJ)": 1.12}, "agreement": "They agree on its sign, and span 0.28 eV (22% of ωB97M-V's).", "of_which_eV": {"zero-point": -0.07, "spin–orbit": -0.01}, "dissociation_energy_of_Mo(C4H6)(CO)3⁻_into_these_in_ωB97M-V_eV": 2.85}, {"ion pair": "e⁻ + Mo(C4H6)(CO)3 → Mo(CO)3⁻ + 1,3-C4H6⁺ + e⁻", "eV": {"ωB97M-V": 10.01, "PBE0-D3(BJ)": 9.73, "r²SCAN-D4": 9.59, "B2GP-PLYP-D3(BJ)": 9.93}, "agreement": "They agree on its sign, and span 0.42 eV (4% of ωB97M-V's).", "of_which_eV": {"zero-point": -0.09, "spin–orbit": -0.01}}]}, {"parts": [{"species": "Mo(C4H6)(CO)2", "name": "(butadiene)dicarbonylmolybdenum", "spins": {"Mo(C4H6)(CO)2": "singlet", "Mo(C4H6)(CO)2⁺": "doublet", "Mo(C4H6)(CO)2⁻": "doublet"}, "in_ωB97M-V_eV": {"adiabatic ionisation energy": 6.92, "adiabatic electron affinity": 1.33}}, {"species": "CO", "name": "carbon monoxide", "spins": {"CO": "singlet", "CO⁺": "doublet"}, "in_ωB97M-V_eV": {"adiabatic ionisation energy": 14.21}, "notes": ["No form of CO⁻ was found that holds its electron and lies less than 1 eV above CO, in ωB97X-D3(BJ) and without zero-point energy."]}], "thresholds": [{"bond dissociation energy at 0 K": "Mo(C4H6)(CO)3 → Mo(C4H6)(CO)2 + CO", "eV": {"ωB97M-V": 1.73, "PBE0-D3(BJ)": 1.99, "r²SCAN-D4": 2.13, "B2GP-PLYP-D3(BJ)": 1.97}, "agreement": "They agree on its sign, and span 0.40 eV (23% of ωB97M-V's).", "of_which_eV": {"zero-point": -0.09, "spin–orbit": 0.0}}, {"dissociative ionisation": "e⁻ + Mo(C4H6)(CO)3 → Mo(C4H6)(CO)2⁺ + CO + 2 e⁻", "eV": {"ωB97M-V": 8.65, "PBE0-D3(BJ)": 9.11, "r²SCAN-D4": 9.34, "B2GP-PLYP-D3(BJ)": 9.24}, "agreement": "They agree on its sign, and span 0.69 eV (8% of ωB97M-V's).", "of_which_eV": {"zero-point": -0.09, "spin–orbit": 0.0}, "dissociation_energy_of_Mo(C4H6)(CO)3⁺_into_these_in_ωB97M-V_eV": 1.47}, {"dissociative ionisation": "e⁻ + Mo(C4H6)(CO)3 → Mo(C4H6)(CO)2 + CO⁺ + 2 e⁻", "eV": {"ωB97M-V": 15.94, "PBE0-D3(BJ)": 15.97, "r²SCAN-D4": 15.96, "B2GP-PLYP-D3(BJ)": 15.99}, "agreement": "They agree on its sign, and span 0.05 eV (0% of ωB97M-V's).", "of_which_eV": {"zero-point": -0.08, "spin–orbit": 0.0}, "dissociation_energy_of_Mo(C4H6)(CO)3⁺_into_these_in_ωB97M-V_eV": 8.76}, {"dissociative attachment": "e⁻ + Mo(C4H6)(CO)3 → Mo(C4H6)(CO)2⁻ + CO", "eV": {"ωB97M-V": 0.4, "PBE0-D3(BJ)": 0.57, "r²SCAN-D4": 0.6, "B2GP-PLYP-D3(BJ)": 0.56}, "agreement": "They agree on its sign, and span 0.20 eV (50% of ωB97M-V's).", "of_which_eV": {"zero-point": -0.16, "spin–orbit": 0.0}, "dissociation_energy_of_Mo(C4H6)(CO)3⁻_into_these_in_ωB97M-V_eV": 2.0}, {"ion pair": "e⁻ + Mo(C4H6)(CO)3 → Mo(C4H6)(CO)2⁻ + CO⁺ + e⁻", "eV": {"ωB97M-V": 14.61, "PBE0-D3(BJ)": 14.54, "r²SCAN-D4": 14.44, "B2GP-PLYP-D3(BJ)": 14.58}, "agreement": "They agree on its sign, and span 0.17 eV (1% of ωB97M-V's).", "of_which_eV": {"zero-point": -0.16, "spin–orbit": 0.0}}]}], "notes": ["In ωB97M-V the lowest dissociative ionisation here is e⁻ + Mo(C4H6)(CO)3 → Mo(C4H6)(CO)2⁺ + CO + 2 e⁻, at 8.65 eV. It's the lowest in the other methods too.", "In ωB97M-V the lowest dissociative attachment here is e⁻ + Mo(C4H6)(CO)3 → Mo(C4H6)(CO)2⁻ + CO, at 0.40 eV. It's the lowest in the other methods too."]}, "structures": [{"species": "Mo(C4H6)(CO)3", "spin": "singlet", "in_ωB97X-D3(BJ)": {"parts": [{"part": "Mo", "count": 1, "Hirshfeld_charge_e": 0.33}, {"part": "C4H6", "count": 1, "distances_Å": {"Mo–C": [2.272, 2.272, 2.275, 2.275]}, "Hirshfeld_charge_e": -0.03}, {"part": "CO", "count": 2, "distances_Å": {"Mo–C": 2.024}, "Hirshfeld_charge_e": -0.07}, {"part": "CO", "count": 1, "distances_Å": {"Mo–C": 1.924}, "Hirshfeld_charge_e": -0.16}], "angles_degrees": {"C–Mo–C": [87, 91], "C–Mo–C4H6": [104, 134]}, "zero_point_energy_eV": 3.086, "atoms_Å": "Mo 0.000 0.000 0.000; C -0.476 0.221 2.211; C 0.712 -0.517 2.098; C 1.847 -0.092 1.325; C 1.892 1.107 0.599; H -0.462 1.321 2.196; H -1.326 -0.218 2.737; H 0.723 -1.553 2.447; H 2.625 -0.841 1.153; H 2.753 1.309 -0.041; H 1.362 2.004 0.954; C 0.308 0.535 -1.928; O 0.500 0.824 -3.019; C 0.305 -1.818 -0.552; O 0.500 -2.914 -0.867; C -1.962 -0.316 -0.382; O -3.071 -0.512 -0.590"}}, {"species": "Mo(C4H6)(CO)3⁺", "spin": "doublet", "⟨S²⟩_in_ωB97M-V": 0.76, "spins_relaxed": ["doublet", "quartet"], "starts_relaxed": {"by the learned potential": 52, "by DFT": 5}, "in_ωB97X-D3(BJ)": {"parts": [{"part": "Mo", "count": 1, "Hirshfeld_charge_e": 0.46, "Hirshfeld_spin": 0.7}, {"part": "C4H6", "count": 1, "distances_Å": {"Mo–C": [2.223, 2.223, 2.31, 2.31]}, "Hirshfeld_charge_e": 0.29, "Hirshfeld_spin": 0.05}, {"part": "CO", "count": 2, "distances_Å": {"Mo–C": 2.081}, "Hirshfeld_charge_e": 0.09, "Hirshfeld_spin": 0.04}, {"part": "CO", "count": 1, "distances_Å": {"Mo–C": 2.007}, "Hirshfeld_charge_e": 0.07, "Hirshfeld_spin": 0.16}], "angles_degrees": {"C–Mo–C": [83, 90], "C–Mo–C4H6": [112, 134]}, "zero_point_energy_eV": 3.068, "atoms_Å": "Mo 0.000 0.000 0.000; C -0.554 0.261 2.137; C 0.705 -0.356 2.171; C 1.836 0.067 1.401; C 1.830 1.153 0.514; H -0.643 1.349 1.951; H -1.389 -0.164 2.697; H 0.786 -1.338 2.649; H 2.679 -0.630 1.359; H 2.710 1.370 -0.094; H 1.185 2.033 0.706; C 0.153 0.717 -1.947; O 0.228 1.107 -3.005; C 0.234 -1.872 -0.686; O 0.375 -2.932 -1.065; C -2.026 -0.096 -0.464; O -3.125 -0.143 -0.725"}}, {"species": "Mo(C4H6)(CO)3⁻", "spin": "doublet", "⟨S²⟩_in_ωB97M-V": 0.76, "starts_relaxed": {"by the learned potential": 28, "by DFT": 2}, "in_ωB97X-D3(BJ)": {"parts": [{"part": "Mo", "count": 1, "Hirshfeld_charge_e": 0.28, "Hirshfeld_spin": 0.31}, {"part": "C4H6", "count": 1, "distances_Å": {"Mo–C": [2.285, 2.285, 2.32, 2.322]}, "Hirshfeld_charge_e": -0.49, "Hirshfeld_spin": 0.29}, {"part": "CO", "count": 2, "distances_Å": {"Mo–C": 1.978}, "Hirshfeld_charge_e": -0.26, "Hirshfeld_spin": 0.2}, {"part": "CO", "count": 1, "distances_Å": {"Mo–C": 1.923}, "Hirshfeld_charge_e": -0.28, "Hirshfeld_spin": -0.01}], "angles_degrees": {"C–Mo–C": [88, 93], "C–Mo–C4H6": [107, 132]}, "zero_point_energy_eV": 3.034, "atoms_Å": "Mo 0.000 0.000 0.000; C -0.047 1.560 1.717; C -0.686 0.360 2.150; C 0.021 -0.875 2.110; C 1.367 -0.913 1.640; H 1.007 1.734 1.968; H -0.653 2.468 1.654; H -1.756 0.344 2.379; H -0.531 -1.799 2.311; H 1.838 -1.893 1.518; H 2.060 -0.108 1.913; C -0.571 1.385 -1.292; O -0.926 2.216 -2.027; C 0.905 -1.084 -1.387; O 1.444 -1.750 -2.177; C -1.623 -0.942 -0.417; O -2.612 -1.514 -0.670"}}], "notes_on_the_results": {"doubts": ["ωB97M-V lies 0.46 eV outside the other functionals' range for e⁻ + Mo(C4H6)(CO)3 → Mo(C4H6)(CO)2⁺ + CO + 2 e⁻ (and over 0.3 eV for 1 more threshold), so the main value is unsure. In smaller compounds of transition metals where it did so, CCSD(T) usually lay towards the others.", "The quartet of Mo(C4H6)(CO)2⁺ lies too close to its doublet to be sure of its spin."]}, "run_times": ["ωB97X-D3(BJ) relaxations of a neutral species, with its vibrations, and its single points in four functionals and with spin–orbit coupling, and its ions at that structure, its Hartree–Fock orbitals and its dipole in small fields, in PySCF (17 atoms): 1,592 s on 16 vCPUs (AMD EPYC).", "search over the ions' shapes, conformers and spins, with the learned potential OrbMol-v2, 4 runs (7 to 17 atoms): 32 to 193 s each on 4 vCPUs (AMD EPYC).", "ωB97X-D3(BJ) relaxations of a cation, with its vibrations, and its single points in four functionals and with spin–orbit coupling, in PySCF (17 atoms): 1,787 s on 16 vCPUs (AMD EPYC).", "ωB97X-D3(BJ) relaxations of an anion, with its vibrations, and its single points in four functionals and with spin–orbit coupling, in PySCF (17 atoms): 1,739 s on 16 vCPUs (Intel Xeon).", "ωB97X-D3(BJ) relaxations of a neutral species, with its vibrations, and its single points in four functionals and with spin–orbit coupling, and its ions at that structure, its Hartree–Fock orbitals and its dipole in small fields, in PySCF, 2 runs (7 to 15 atoms): 567 to 2,151 s each on 8 vCPUs (AMD EPYC, Intel Xeon).", "ωB97X-D3(BJ) relaxations of a cation, with its vibrations, and its single points in four functionals and with spin–orbit coupling, in PySCF, 2 runs (7 to 15 atoms): 955 to 1,665 s each on 8 vCPUs (Intel Xeon).", "ωB97X-D3(BJ) relaxations of an anion, with its vibrations, and its single points in four functionals and with spin–orbit coupling, in PySCF, 2 runs (7 to 15 atoms): 1,132 to 1,964 s each on 8 vCPUs (AMD EPYC).", "ωB97X-D3(BJ) relaxations of a neutral species, with its vibrations, and its single points in four functionals and with spin–orbit coupling, and its ions at that structure, its Hartree–Fock orbitals and its dipole in small fields, in PySCF, 2 runs (2 to 10 atoms): 21 to 207 s each on 4 vCPUs (AMD EPYC).", "ωB97X-D3(BJ) relaxations of a cation, with its vibrations, and its single points in four functionals and with spin–orbit coupling, in PySCF, 2 runs (2 to 10 atoms): 26 to 285 s each on 4 vCPUs (AMD EPYC).", "ωB97X-D3(BJ) relaxations of an anion, in PySCF, 2 runs (2 to 10 atoms): 14 to 63 s each on 4 vCPUs (AMD EPYC).", "search over shapes, conformers and spins, with the learned potential OrbMol-v2 (15 atoms): 94 s on 4 vCPUs (AMD EPYC)."]}